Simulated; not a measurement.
{"formula": "Na2PSeS2", "space_group": "C2/m", "property": "band gap", "method": {"name": "HSE06, without phonons or spin–orbit coupling, but for the values that name the coupling", "program": "dft", "known_error": "In our tests on 150 semiconductors to which it gave 1 to 4 eV, HSE06 missed the measured gap by 0.3 eV on average, and was up to about 1 eV too narrow in ionic ones."}, "notes": ["HSE06's band edges were sought on its k-mesh, at points where the ground state's bands lie at or near their edges, and where its own levels pointed to a narrower gap. So a place that symmetry doesn't fix is usually taken from those bands, and is only rough.", "Coordinates of k are in the reciprocal axes of the conventional cell."], "structure": {"cell": {"a": 6.891, "b": 11.255, "c": 7.554, "beta": 105.17}, "sites": [["Na", "4g", 0, 0.1651, 0], ["Na", "4h", 0, 0.3048, 0.5], ["P", "4i", 0.4468, 0, 0.8432], ["Se", "4i", 0.2808, 0, 0.2553], ["S", "8j", 0.2155, 0.3487, 0.2259]], "relaxed_in": "r²SCAN", "starting_structure": "a calculated one, made by putting other elements into a structure from the Materials Project or the Crystallography Open Database and relaxing it with the learned potential PET-OMat"}, "values": {"band_gap_eV": 3.54, "gap_type": "indirect", "valence_top_at": "near k = (0.26, 1, −0.15)", "conduction_bottom_at": "zone-boundary point k = (0, 0, 0.5)", "least_direct_gap_eV": 3.84, "least_direct_gap_at": "zone-boundary point k = (0, 0, 0.5)", "band_gap_with_spin_orbit_eV": 3.53}, "ground_state": {"method": "r²SCAN", "program": "dft", "energy_above_hull_meV_per_atom": 0, "band_gap_eV": 2.92, "magnetic_order": "none"}, "notes_on_the_results": {"notes": ["The gap with spin–orbit coupling is HSE06's, less the 0.01 eV that the coupling takes from the gap in r²SCAN on this structure."]}, "run_times": {"this_property": ["HSE06 single point with band energies (12 atoms, 30 k-points, bands at 7 k-points): 17 s on 16 vCPUs (Intel Xeon).", "r²SCAN+SOC single point with band energies (12 atoms, 30 k-points, with a search for the band edges over many further k-points): 32 s on 16 vCPUs (Intel Xeon).", "Together these used 13 vCPU-minutes.", "Of these, the runs added for a study of the band edges with spin–orbit coupling (methods run: r²SCAN+SOC) used 8.5 vCPU-minutes.", "A calculation may also rest on runs that weren't added for it."]}}